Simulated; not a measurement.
{"formula": "AgGaTe2", "space_group": "I-42d", "property": "point defect", "of": {"defect": "F on Te's site"}, "method": {"name": "HSE06 supercell at one k-point, with the atoms relaxed from where r²SCAN+rVV10 left them after a search in PBEsol, and corrected for its size, with r²SCAN+rVV10's changes of energy in a larger supercell of 96 atoms", "program": "VASP 6.6.1, with our DFT code for the band gap and the permittivities, and pydefect 0.10.1 for the correction", "known_error": "Twenty donors' levels were 0.13 eV from measured ones on average, but the eight deeper than 0.1 eV were 0.3 off and the worst 1.2; those tests had no larger supercell and no relaxation in the hybrid."}, "notes": ["Charges from +1 to −1 were calculated, in a supercell of 48 atoms whose images lie 11.7 Å apart. There, at one mean-value k-point, away from Γ, VASP relaxed twelve defect structures with PBEsol, and then, with r²SCAN+rVV10, the best at each charge that the defect held. A relaxation stops, often at its first step in the second functional, once it is predicted to gain under 4 meV more in the first or 8 meV in the second, and that gain is counted. One that runs out of steps may have up to 50 meV left. The size correction (after Kumagai and Oba) uses a static permittivity of 11.9 to 12.3 by axis.", "Only the nearest neighbours are listed, so longer bonds may be left out.", "The remaining notes are on the crystal's structure and ground state.", "r²SCAN+rVV10 puts Cu's and Ag's filled d levels too high, so such a compound's gap is typically 0.6 to 1.1 eV too narrow, and can close.", "With spin–orbit coupling a gap in r²SCAN+rVV10 is usually too narrow, so it needn't be nearer the real one than the gap without."], "caution": "The crystal's structure or ground state is in some doubt; see the notes after the results.", "values": {"host_band_gap_eV": 1.27, "stable_charges": [1, -1], "transition_levels": [{"charges": "+1/-1", "above_valence_band_eV": 0.76, "below_conduction_band_eV": 0.52}]}, "structure": {"cell": {"a": 6.327, "c": 12.049}, "sites": [["Ag", "4a", 0, 0, 0], ["Ga", "4b", 0, 0, 0.5], ["Te", "8d", 0.2685, 0.25, 0.125]], "relaxed_in": "r²SCAN+rVV10", "starting_structure": "a measured one from the Crystallography Open Database"}, "ground_state": {"method": "r²SCAN+rVV10", "program": "our DFT code", "energy_above_hull_meV_per_atom": 0, "magnetic_order": "none"}, "notes_on_the_results": {"notes": ["VASP then relaxed the perfect cell and three of the defect's structures in HSE06, on the same lattice but without dispersion forces. The perfect cell's atoms moved by up to 0.02 Å, which gained 0.02 eV, and the defect's structures were given the same moves beforehand. The valence-band top is the perfect cell's highest level, moved by r²SCAN's step from its k-point to the true top. The gap of 1.27 eV is HSE06's by our DFT code on r²SCAN's structure, plus the 0.03 eV by which relaxing widened it at the cell's k-point. These values leave out spin–orbit coupling, which narrows the ground state's gap by 0.18 eV.", "With r²SCAN+rVV10, VASP also relaxed the states that are stable or nearly so in a larger supercell, of 96 atoms whose images lie 14.7 Å apart, and corrected them likewise. That changed their energies by +0.02 eV at +1, +0.01 eV at 0 and +0.09 eV at −1. HSE06 wasn't run in that cell, and its energies at those charges are given the same changes.", "As the Fermi level rises through the gap, the defect's charge goes from +1 to −1. (+1/−1) lies 0.76 eV above the valence-band top and 0.52 eV below the conduction-band bottom. It takes more than one electron at once (negative U), and there the charge 0 lies 0.22 eV higher.", "Counting from the valence-band top, the study from r²SCAN+rVV10's energies, in HSE06's gap of 1.24 eV on r²SCAN's structure, has (+1/−1) at 0.60 eV.", "At a charge of +1, it has 2 Ga at 2.00 to 2.03 Å, where Te had 2 Ga at 2.62 Å and 2 Ag at 2.78 Å (of which 2 Ag are now 4.11 to 4.17 Å away), and lies 1.1 Å off the site. At a charge of −1, it has 2 Ga at 1.88 to 2.19 Å, where Te had 2 Ga at 2.62 Å and 2 Ag at 2.78 Å (of which 2 Ag are now 3.68 to 3.77 Å away), and lies 1.1 Å off the site, and one Ga atom has moved 1.8 Å towards the defect's site.", "The defect's own relaxation in HSE06 gained 0.01 eV at +1, 0.03 eV at 0 and 0.01 eV at −1.", "The following capture's numbers are only for information, and aren't settled, since one of its two states isn't counted as stable. At a charge of 0 the defect can capture an electron from the conduction-band bottom, which frees 0.74 eV. The atoms then move, by 13.8 amu^½ Å in mass-weighted distance, and give 0.88 eV to phonons, which is more than that, so it gives off no light. Of that relaxation, 0.06 eV is the correction for the cell's size, mostly for the ions' polarisation beyond it. The motion and its forces are only those within the cell. By the forces that set off that motion, the phonons' mean energy is 18 meV, and so the Huang–Rhys factor is 50. The two states' parabolas cross 0.01 eV up, which is the classical barrier to capture without light. Any error in HSE06's gap passes into these energies. This capture is at the level (0/−1), 0.54 eV above the valence-band top and 0.74 eV below the conduction-band bottom. That isn't among the levels above, since the state at a charge of 0 misses being stable by 0.22 eV where it comes nearest. In that state, with one unpaired electron and 55% of the atoms' spin on one Ga and one Te, it has 2 Ga at 1.89 to 2.21 Å, where Te had 2 Ga at 2.62 Å and 2 Ag at 2.78 Å (of which 2 Ag are now 3.76 to 3.91 Å away), and lies 1.0 Å off the site.", "The remaining notes are on the crystal's structure and ground state.", "Learned potentials relaxed some other structures of this formula and put them higher, and DFT didn't calculate them, so one may still be lower."]}, "run_times": {"this_property": ["Our DFT code, r²SCAN single point, 2 runs (8 atoms): 6 s (36 k-points) and 11 s (147 k-points) on 4 vCPUs (AMD EPYC).", "Our DFT code, r²SCAN single point with band energies, 3 runs (8 atoms): from 11 s (5×5×5 k-mesh, bands at 3 k-points) to 21 s (5×5×5 k-mesh, bands at 61 k-points) on 4 vCPUs, summing to 43 s.", "Our DFT code, HSE06 single point with band energies (8 atoms, 75 k-points, bands at 1 k-point): 46 s on 16 vCPUs (Intel Xeon 6975P-C).", "Our DFT code, HSE06 single point (8 atoms, 75 k-points): 53 s on 16 vCPUs (Intel Xeon).", "Our DFT code, r²SCAN DFPT Γ-point phonons, permittivity and Born charges with their ground state (8 atoms, 147 k-points, further k-points of its own for the field's response): 2.3 min on 16 vCPUs (AMD EPYC).", "pydefect, finite-size charge corrections, 16 runs: 2 to 3 s each on 4 vCPUs, summing to 40 s.", "Its runs, timed or not, include those on the perfect crystal, and the semilocal search for the defect's structures."]}}